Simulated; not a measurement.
{"formula": "C26H34N2O4S4", "space_group": "P-1", "property": "spin–orbit splittings at the band edges", "method": {"name": "r²SCAN with spin–orbit coupling", "program": "dft", "known_error": "In our tests on 11 semiconductors with no atom heavier than tellurium, r²SCAN's split-off energies were typically 5% under the measured ones (in Carrier and Wei, arXiv:cond-mat/0403409), while its gaps are usually too narrow, and its spin splittings have had only one test against measurement (Sakano et al., arXiv:1205.3005)."}, "notes": ["The bands, and so the gap, were made self-consistent with spin–orbit coupling, with no atom moved.", "The crystal has an inversion, which with time reversal keeps every level twofold, so no band's spins are split.", "Coordinates of k are in the reciprocal axes of the conventional cell."], "caution": "The crystal's structure or ground state is in some doubt; see the notes after the results.", "structure": {"cell": {"a": 7.046, "b": 8.003, "c": 12.425, "alpha": 87.63, "beta": 83.18, "gamma": 65.81}, "sites": [["C", "2i", 0.032, 0.2897, 0.153], ["C", "2i", 0.0744, 0.7709, 0.3707], ["C", "2i", 0.0922, 0.1694, 0.5321], ["C", "2i", 0.1641, 0.3974, 0.1199], ["C", "2i", 0.2852, 0.8585, 0.7635], ["C", "2i", 0.2936, 0.7204, 0.6969], ["C", "2i", 0.3201, 0.7731, 0.0564], ["C", "2i", 0.404, 0.0922, 0.8118], ["C", "2i", 0.4167, 0.2473, 0.4221], ["C", "2i", 0.4239, 0.9424, 0.7387], ["C", "2i", 0.4288, 0.1102, 0.3519], ["C", "2i", 0.4428, 0.6645, 0.6024], ["C", "2i", 0.4532, 0.6983, 0.1484], ["H", "2i", 0.0044, 0.7962, 0.2945], ["H", "2i", 0.0207, 0.1946, 0.4563], ["H", "2i", 0.0684, 0.701, 0.9096], ["H", "2i", 0.0645, 0.5414, 0.1072], ["H", "2i", 0.1299, 0.1454, 0.1658], ["H", "2i", 0.174, 0.8456, 0.369], ["H", "2i", 0.1738, 0.6249, 0.375], ["H", "2i", 0.1539, 0.8405, 0.0859], ["H", "2i", 0.1971, 0.0246, 0.5369], ["H", "2i", 0.1723, 0.9051, 0.8344], ["H", "2i", 0.2653, 0.3892, 0.1819], ["H", "2i", 0.2619, 0.3395, 0.0445], ["H", "2i", 0.3412, 0.6599, 0.0033], ["H", "2i", 0.3259, 0.0409, 0.3686], ["H", "2i", 0.366, 0.8704, 0.0082], ["H", "2i", 0.3947, 0.6174, 0.2043], ["H", "2i", 0.3838, 0.3844, 0.8807], ["O", "2i", 0.2672, 0.1515, 0.8873], ["O", "2i", 0.4465, 0.8459, 0.2144], ["N", "2i", 0.4355, 0.5262, 0.5431], ["S", "2i", 0.1263, 0.6079, 0.7218], ["S", "2i", 0.2368, 0.3111, 0.5371]], "relaxed_in": "r²SCAN+rVV10", "starting_structure": "a measured one from the Crystallography Open Database"}, "values": {"r²SCAN_gap_without_the_coupling_eV": 1.1, "r²SCAN_gap_with_the_coupling_eV": 1.1, "valence_top_at": "zone-boundary point k = (0, 0.5, 0)", "conduction_bottom_at": "Γ", "valence_spin_splitting_meV": 0, "valence_spin_splitting_coefficient_α_eV_Å": 0, "conduction_spin_splitting_meV": 0, "conduction_spin_splitting_coefficient_α_eV_Å": 0}, "ground_state": {"method": "r²SCAN+rVV10", "program": "dft", "energy_above_hull_meV_per_atom": 168, "magnetic_order": "none"}, "notes_on_the_results": {"notes": ["Without the coupling, neither edge is a threefold level that lies clear of the other bands, so no split-off energy is given.", "The remaining notes are on the crystal's structure and ground state.", "Its volume ends 5% smaller than in the measured structure from which it began. The calculation leaves out thermal and zero-point expansion.", "In our tests on crystals of molecules, so narrow a gap in r²SCAN+rVV10 was typically 25 to 40% narrower than HSE06's, which may itself be too narrow."]}, "run_times": {"this_property": ["r²SCAN single point, 2 runs (70 atoms): 7 s (18 k-points) and 18 s (80 k-points) on 16 vCPUs (AMD EPYC).", "r²SCAN single point with band energies, 3 runs (70 atoms, 18 k-points): from 15 s (bands at 30 k-points) to 56 s (bands at 95 k-points) on 16 vCPUs, summing to 89 s.", "r²SCAN+SOC single point with band energies (70 atoms, 18 k-points, with a search for the band edges over many further k-points): 29 s on 16 vCPUs (AMD EPYC).", "Together these used 38 vCPU-minutes."]}}